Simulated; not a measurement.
{"formula": "BaIr4Si4", "space_group": "I4/m", "property": "relaxed structure and formation energy", "method": {"name": "r²SCAN", "program": "our DFT code", "known_error": "On alloys and other crystals with few anions or none in our tests, it missed measured formation enthalpies by 0.05 eV per atom and volumes by 1.5% on average. Its competing phases and elements may have used any of our builds. Put on one zero, their energies agreed within 0.13 meV per atom in nine of ten, but about one magnetic run in fifty ended in another state."}, "notes": ["A learned potential took the relaxation's first steps, and DFT finished it. No distortion of lower symmetry was looked for, except any that an order of spins or orbitals brings, so the crystal may be unstable against one.", "The values with spin–orbit coupling rest on a further run, with no atom moved. All the others leave it out. In our tests on six compounds, our DFT code and VASP differed by 0.01 eV per atom on average in the coupling's effect on the formation energy.", "The hull is built from a list of measured and predicted phases of these elements, in the same method. Most of those were relaxed by a learned potential and then loosely by DFT, which in a few left the potential's cell as it was.", "In our tests the cohesive energies of 22 transition metals missed by 0.4 eV per atom on average, and a compound carries its elements' errors in proportion.", "The states at the Fermi level are averaged over about 0.1 eV.", "The formation energy is relative to bcc Ba, fcc Ir and diamond Si.", "Our list of phases has no other structure of this formula, so none was compared."], "structure": {"cell": {"a": 8.825, "c": 4.076}, "sites": [["Ba", "2a", 0, 0, 0], ["Ir", "8h", 0.148, 0.4138, 0], ["Si", "8h", 0.2228, 0.6676, 0]], "relaxed_in": "r²SCAN", "before_relaxation": {"source": "a calculated one from the Alexandria database", "space_group": "I4/m", "cell": {"a": 8.876, "c": 4.119}, "sites": [["Ba", "2a", 0, 0, 0], ["Ir", "8h", 0.1476, 0.413, 0], ["Si", "8h", 0.2225, 0.6672, 0]]}}, "values": {"formation_energy_eV_per_atom": -0.827, "energy_above_hull_meV_per_atom": 30, "cohesive_energy_eV_per_atom": 6.29, "band_gap_eV": 0.0, "states_at_fermi_level_per_eV_per_atom": 0.37, "unenhanced_sommerfeld_coefficient_mJ_per_K2_per_mol_of_atoms": 0.86, "density_g_per_cm3": 10.66, "volume_Å3_per_atom": 17.63, "magnetic_order": "none", "formation_energy_with_spin_orbit_eV_per_atom": -0.808, "band_gap_with_spin_orbit_eV": 0.0, "states_at_fermi_level_with_spin_orbit_per_eV_per_atom": 0.38, "dimensions_of_bonding": 3, "is_polar": false, "nearest_neighbours_Å": {"Ir–Si": 2.34, "Ba–Si": 3.51}, "neighbours": {"Ba": "12 Si (8 at 3.51 and 4 at 3.53 Å), 12 Ir (8 at 3.79 and 4 at 3.88 Å) and 2 Ba at 4.08 Å", "Ir": "4 Si (2 at 2.34 and 2 at 2.37 Å), 5 Ir (4 at 2.95 and 1 at 3.02 Å) and 3 Ba (2 at 3.79 and 1 at 3.88 Å) [1 more Si at 3.35 Å]", "Si": "4 Ir (2 at 2.34 and 2 at 2.37 Å), 2 Si at 2.55 Å and 3 Ba (2 at 3.51 and 1 at 3.53 Å) [1 more Ir at 3.35 Å]"}, "lowest_mixture_of_other_formulas": [{"formula": "BaIr2Si2", "space_group": "P2_1/c", "share_of_atoms": 0.556, "formation_energy_eV_per_atom": -0.958, "structure_is_from": "the Materials Project"}, {"formula": "IrSi", "space_group": "Pnma", "share_of_atoms": 0.444, "formation_energy_eV_per_atom": -0.731, "structure_is_from": "the Materials Project"}], "energy_above_that_mixture_meV_per_atom": 30}, "notes_on_the_results": {"notes": ["The relaxed crystal is itself among the listed phases, one from Alexandria.", "No lower state came from starting with parallel spins."]}, "run_times": {"relaxation_and_ground_state": ["The learned potential PET-MAD, first guess at the structure, which DFT may not use (9 atoms): 10 s on 4 vCPUs (Intel Xeon).", "Our DFT code, r²SCAN single point, 5 runs (9 atoms): from 7 s (81 k-points, spin-polarised) to 16 s (648 k-points) on 4 vCPUs (AMD EPYC), summing to 53 s.", "Our DFT code, r²SCAN relaxation (9 atoms, 320 k-points, 6 steps): 9 s on 16 vCPUs (AMD EPYC).", "Our DFT code, r²SCAN single point with band energies (9 atoms, 320 k-points, bands at 195 k-points): 10 s on 16 vCPUs (AMD EPYC).", "Our DFT code, r²SCAN single point with density of states (9 atoms, 192 k-points, 1,536-point k-mesh for the density of states): 7 s on 16 vCPUs (AMD EPYC).", "Our DFT code, r²SCAN+SOC single point with density of states (9 atoms, 192 k-points, 1,536-point k-mesh for the density of states): 31 s on 16 vCPUs (AMD EPYC).", "Together these used 19 vCPU-minutes."]}}